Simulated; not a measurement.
{"formula": "SrWON2", "space_group": "P1", "property": "electronic permittivity and Born charges", "method": {"name": "HSE06 perturbation theory, with the ions held, on the structure from r²SCAN", "program": "dft", "known_error": "In our tests of HSE06 on 19 crystals without moments, the electronic permittivity was typically 2% from the measured one, and at worst 35% too low."}, "notes": ["The indices and the reflectance, at normal incidence, hold well below the gap and above the vibrations, and the polarisability is by Clausius and Mossotti's relation. A single permittivity is a mean over directions, and the single index and the reflectance follow from the mean electronic permittivity. The principal indices are listed lowest first, and the birefringence is their spread.", "Tensors have x along a and y in the plane of a and b, and a Born tensor is that of the atom at its site's listed position, with a row for each direction of the field. An element's sites are numbered in the structure's order.", "The structure's stability wasn't tested in HSE06.", "The values leave out spin–orbit coupling."], "caution": "Some of these results are doubtful; see the notes after them.", "structure": {"cell": {"a": 5.613, "b": 5.664, "c": 9.802, "alpha": 74.53, "beta": 73.71, "gamma": 60.72}, "sites": [["Sr", "1a", 0, 0, 0], ["Sr", "1a", 0.2345, 0.2729, 0.2445], ["Sr", "1a", 0.4874, 0.5349, 0.4836], ["Sr", "1a", 0.7432, 0.7678, 0.7451], ["W", "1a", 0.1028, 0.1576, 0.6115], ["W", "1a", 0.386, 0.3946, 0.8575], ["W", "1a", 0.6352, 0.6164, 0.1075], ["W", "1a", 0.8409, 0.9211, 0.3731], ["O", "1a", 0.2469, 0.7507, 0.2658], ["O", "1a", 0.2693, 0.1867, 0.7797], ["O", "1a", 0.4949, 0.0039, 0.036], ["O", "1a", 0.773, 0.7159, 0.2675], ["N", "1a", 0.0091, 0.5044, 0.5214], ["N", "1a", 0.2609, 0.7146, 0.7431], ["N", "1a", 0.4762, 0.5272, 0.0013], ["N", "1a", 0.5114, 1.0057, 0.5053], ["N", "1a", 0.7396, 0.2472, 0.2466], ["N", "1a", 0.7596, 0.2258, 0.7665], ["N", "1a", 0.9836, 0.507, 1.0007], ["N", "1a", 0.9972, 0.029, 0.4967]], "relaxed_in": "r²SCAN", "starting_structure": "a calculated one from the Open Quantum Materials Database"}, "values": {"electronic_permittivity": 7.67, "refractive_index": 2.77, "principal_refractive_indices": [2.623, 2.766, 2.914], "birefringence": 0.291, "reflectance_below_the_gap": 0.22, "electronic_polarisability_Å3_per_formula_unit": 10.6, "electronic_permittivity_tensor": [[8.42, -0.08, -0.23], [-0.08, 7.1, 0.37], [-0.23, 0.37, 7.51]], "born_charges_e": [{"site": "Sr1", "mean": 2.61, "tensor": [[2.53, -0.15, -0.15], [-0.03, 2.68, -0.07], [0, -0.01, 2.62]]}, {"site": "Sr2", "mean": 2.57, "tensor": [[2.74, -0.1, 0.11], [-0.13, 2.5, 0.26], [-0.11, 0.07, 2.46]]}, {"site": "Sr3", "mean": 2.48, "tensor": [[2.59, 0.07, 0.23], [0.12, 2.56, -0.19], [-0.02, 0.05, 2.29]]}, {"site": "Sr4", "mean": 2.55, "tensor": [[2.24, 0.23, -0.15], [0.1, 2.76, -0.09], [0.16, -0.18, 2.65]]}, {"site": "W1", "mean": 7.79, "tensor": [[8.39, -0.24, -0.99], [-0.08, 7.38, 1.1], [-1.71, 0.82, 7.6]]}, {"site": "W2", "mean": 7.85, "tensor": [[9.39, -0.37, -0.06], [-0.87, 7.34, 0.57], [-0.48, 2.68, 6.82]]}, {"site": "W3", "mean": 7.91, "tensor": [[8.67, -0.15, -0.44], [0.33, 7.69, 0.57], [0.29, -0.8, 7.39]]}, {"site": "W4", "mean": 8.44, "tensor": [[8.5, 0.9, -0.36], [0.8, 8.08, 0.47], [0.17, -0.01, 8.73]]}, {"site": "O1", "mean": -3.45, "tensor": [[-3.74, 1.16, 1.44], [1.49, -3.18, -1.37], [1.31, -0.96, -3.42]]}, {"site": "O2", "mean": -3.11, "tensor": [[-4.17, -1.13, -0.97], [-0.95, -2.52, -0.8], [-0.74, -0.81, -2.64]]}, {"site": "O3", "mean": -3.04, "tensor": [[-1.84, -0.26, 0.21], [-0.13, -5.0, 1.21], [0.08, 0.68, -2.29]]}, {"site": "O4", "mean": -3.09, "tensor": [[-3.1, -1.18, -1.12], [-1.61, -3.37, -1.4], [-1.14, -0.92, -2.81]]}, {"site": "N1", "mean": -3.27, "tensor": [[-2.25, -0.88, 0.58], [-0.32, -5.11, 1.52], [0.26, 0.78, -2.46]]}, {"site": "N2", "mean": -3.24, "tensor": [[-2.24, 0.72, -0.36], [0.36, -4.41, 1.91], [-0.03, 1.17, -3.07]]}, {"site": "N3", "mean": -3.99, "tensor": [[-5.58, -1.49, -2.52], [-1.15, -2.25, -1.17], [-2.51, -1.35, -4.14]]}, {"site": "N4", "mean": -3.78, "tensor": [[-5.1, 1.56, 2.69], [0.96, -2.4, -0.7], [2.22, -0.97, -3.85]]}, {"site": "N5", "mean": -3.69, "tensor": [[-1.87, -0.28, 0.02], [-0.18, -4.36, 2.08], [-0.04, 3.54, -4.86]]}, {"site": "N6", "mean": -3.84, "tensor": [[-4.3, 1.6, 1.74], [2.18, -3.2, -1.49], [2.66, -1.74, -4.01]]}, {"site": "N7", "mean": -3.75, "tensor": [[-5.69, 1.61, 2.66], [0.83, -2.24, -0.71], [1.65, -0.77, -3.34]]}, {"site": "N8", "mean": -3.94, "tensor": [[-5.17, -1.61, -2.55], [-1.71, -2.97, -1.69], [-2.02, -1.28, -3.69]]}]}, "ground_state": {"method": "r²SCAN", "program": "dft", "energy_above_hull_meV_per_atom": 0, "magnetic_order": "none"}, "notes_on_the_results": {"notes": ["Those differ slightly, which adds to the error of any difference between the runs, and can by itself fail a check.", "The field's k-mesh was a little too coarse. So HSE06's response is corrected by two thirds of the change that r²SCAN shows from that mesh to a converged one, since HSE06's electronic permittivity changed by about that share in our tests. Uncorrected, the mean electronic permittivity is 7.49.", "Where the gap without exact exchange is narrow or closed, as it is here, HSE06's electronic permittivity can be far off.", "The remaining notes are on the crystal's structure and ground state.", "At its size, the gap in r²SCAN is typically 20 to 40% too narrow, by our tests, and can be under half the real one."]}, "run_times": {"this_property": ["HSE06 single point (20 atoms, 32 k-points): 54 s on 16 vCPUs (Intel Xeon).", "HSE06 DFPT permittivity and Born charges with their ground state (20 atoms, 32 k-points): 12 min on 32 vCPUs (Intel Xeon).", "r²SCAN DFPT permittivity and Born charges with their ground state (20 atoms, 32 k-points): 2.2 min on 16 vCPUs (Intel Xeon).", "r²SCAN DFPT permittivity and Born charges with their ground state (20 atoms, 108 k-points, further k-points of its own for the field's response): 2.0 min on 16 vCPUs (AMD EPYC).", "Together these used 7.7 vCPU-hours."]}}